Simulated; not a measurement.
{"formula": "YAlO3", "space_group": "Pnma", "property": "refractive index and optical absorption", "method": {"name": "r²SCAN by independent particles, moved to HSE06's gap, without excitons, local fields, phonons or spin–orbit coupling", "program": "dft", "known_error": "In our tests on 54 crystals with direct gaps over 1.2 eV, it missed the refractive index measured below the gap by 3% on average, while Abbe numbers were about a quarter too high, and absorption near the edge was often only half the measured."}, "notes": ["The onsets share the error of HSE06's gap. In our tests on 19 crystals other than halides to which it gave over 6 eV, HSE06 missed the measured gap, mostly an edge of absorption, by 0.65 eV on average, and was usually too narrow.", "The remaining notes are on the crystal's structure and ground state.", "The gap in r²SCAN is typically 20 to 30% too narrow, by our tests."], "structure": {"cell": {"a": 5.326, "b": 7.378, "c": 5.18}, "sites": [["Y", "4c", 0.0528, 0.25, 0.4879], ["Al", "4a", 0, 0, 0], ["O", "4c", 0.4783, 0.25, 0.584], ["O", "8d", 0.2066, 0.5443, 0.7063]], "relaxed_in": "r²SCAN", "starting_structure": "a calculated one from the Materials Project"}, "values": {"refractive_index_at_long_wavelengths": 1.9, "electronic_permittivity": 3.6, "refractive_index_at_589_nm": 1.92, "refractive_index_at_589_nm_by_polarisation": {"along a": 1.92, "along b": 1.9, "along c": 1.93}, "birefringence_at_long_wavelengths": 0.026, "birefringence_at_589_nm": 0.027, "abbe_number": 62, "onset_of_direct_absorption_at_1_per_μm_eV": 7.61, "onset_above_band_gap_eV": 0.25, "onset_of_direct_absorption_at_10_per_μm_eV": 7.95, "direct_absorption_at_589_nm_per_μm": 0, "efficiency_of_an_ideal_solar_cell_0.5_μm_thick_by_direct_absorption_percent": 0.0}, "measured": ["Measured: electronic permittivity 3.677 (orthorhombic distorted perovskite (Pbnm), single crystal, along a, 300 K, spectroscopic ellipsometry).", "Measured: electronic permittivity 3.7 (orthorhombic distorted perovskite (Pbnm), single crystal, along c, 300 K, spectroscopic ellipsometry).", "Measured: electronic permittivity 3.625 (orthorhombic distorted perovskite (Pbnm), single crystal, along b, 300 K, spectroscopic ellipsometry).", "Measured: refractive index 1.95 (single crystal, at 370 nm, Ce-activated).", "Measured: refractive index 1.95 (298 K, Ce-activated).", "Measured: refractive index 1.97 (mean index).", "Measured: refractive index 1.95.", "Measured: refractive index 1.96.", "Measured: size of the birefringence 0.017 (single crystal, at 589 nm)."], "ground_state": {"method": "r²SCAN", "program": "dft", "energy_above_hull_meV_per_atom": 0, "magnetic_order": "none"}, "notes_on_the_results": {"notes": ["Every transition is moved up by 1.10 eV, which makes the least direct gap 7.37 eV, as in HSE06. That is also its band gap, to within 0.02 eV.", "The transition across r²SCAN's least direct gap, at Γ, is weak: its Kane energy 2|p|²/m is 0.07 eV, as a mean over polarisations (0.11 along a, 0.11 along b and 0.00 along c). That is summed over the 2 transitions within about 0.03 eV of the lowest. The first transition at that point whose mean Kane energy is 1 eV or more lies 0.98 eV higher.", "Some polarisation reaches 1 per μm at 7.51 eV, and at 7.81 eV all of them do, a spread of 0.30 eV. By axis, it is first reached at 7.66 eV along a, 7.81 eV along b and 7.51 eV along c.", "Up to 14 eV, the mean ε₂, smoothed, has a peak of 6.8 at 10.8 eV."]}, "run_times": {"this_property": ["HSE06 single point with band energies (20 atoms, 24 k-points, bands at 4 k-points): 1.8 min on 16 vCPUs (Intel Xeon).", "r²SCAN single point with independent-particle optics, 2 runs (20 atoms, 90 k-points): 18 s (1 k-point for the optics, 56 empty bands) and 4.6 min (73 empty bands) on 4 vCPUs (Intel Xeon).", "Together these used 49 vCPU-minutes."]}}